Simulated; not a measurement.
{"formula": "CaCuGa5", "space_group": "P4/mmm", "property": "plasma frequency and Fermi velocity", "method": {"name": "r²SCAN", "program": "The DFT code and BoltzTraP2 26.3.1", "known_error": "In our tests on 28 metals, its plasma frequencies missed the measured ones by 13% in the median and were mostly too high, most of all in the magnets Fe and FeSn, at 1.7 and 2.6 times the measured."}, "notes": ["BoltzTraP2 interpolated the bands from 990 irreducible k-points. The sums over the Fermi surface are at 300 K, without spin–orbit coupling. The plasma frequency is Drude's, unscreened. All electrons are taken to have one mean free path λ, which isn't calculated. Correlations that make electrons heavier are left out."], "structure": {"cell": {"a": 4.323, "c": 6.744}, "sites": [["Ca", "1a", 0, 0, 0], ["Cu", "1b", 0, 0, 0.5], ["Ga", "1c", 0.5, 0.5, 0], ["Ga", "4i", 0, 0.5, 0.3022]], "relaxed_in": "r²SCAN", "starting_structure": "a calculated one from the Alexandria database"}, "values": {"plasma_frequency_eV": 6.75, "rms_fermi_velocity_1e5_m_per_s": 9.52, "resistivity_times_mean_free_path_1e-16_ohm_m2": 11.0, "lowest_plasma_frequency_eV": 5.63, "highest_plasma_frequency_eV": 7.24, "resistivity_times_mean_free_path_along_best_axis_1e-16_ohm_m2": 9.77, "resistivity_times_mean_free_path_along_worst_axis_1e-16_ohm_m2": 14.7}, "ground_state": {"method": "r²SCAN", "program": "dft", "energy_above_hull_meV_per_atom": 121, "magnetic_order": "none"}, "notes_on_the_results": {"notes": ["The plasma frequency is 7.24 eV in the ab plane and 5.63 along c, with a root mean square of 6.75. On their own k-mesh, these sums have 0.35 states per eV and atom at the Fermi level.", "The resistivity times λ is 9.77 × 10⁻¹⁶ Ω m² in the ab plane and 14.7 along c, with a harmonic mean of 11.0."]}, "run_times": {"this_property": ["r²SCAN single point with band energies, 2 runs (7 atoms, 384 k-points): 13 s (bands at 165 k-points) and 22 s (bands at 72 k-points) on 4 vCPUs (Intel Xeon).", "r²SCAN single point with band energies, 5 runs (7 atoms, 384 k-points): from 5 s (bands at 390 k-points) to 12 s (bands at 320 k-points) on 16 vCPUs, summing to 40 s.", "BoltzTraP2, band interpolation and Boltzmann transport, 4 runs (7 atoms, 4 bands): from 8 s (72 irreducible k-points) to 15 s (990 irreducible k-points) on 4 vCPUs (AMD EPYC), summing to 43 s.", "Together these used 16 vCPU-minutes."]}}